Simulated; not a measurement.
{"formula": "Ba4FeGa2S6F4", "space_group": "Pnma", "property": "magnetic ground state among collinear orders", "method": {"name": "r²SCAN", "program": "dft", "known_error": "On insulators without a U in our tests, it told rightly whether a magnet has a net moment or is an antiferromagnet in 124 of 135, missed measured ordered moments by 0.4 μB on average, and gave an order to 9 of 22 that really have none. Its competing phases and elements may have used any of our builds. Put on one zero, their energies agreed within 0.13 meV per atom in nine of ten, but about one magnetic run in fifty ended in another state."}, "notes": ["The moments are spins alone, and a site's is that within a sphere whose radius is about 0.4 of its atom's shortest bond.", "A label such as S1 counts that element's sites, in the structure's order."], "caution": "Some of these results are doubtful; see the notes after them.", "values": {"magnetic_order": "ferromagnetic", "kind_of_order_is_decided_in_this_method": false, "net_moment_μB_per_formula_unit": 4.0, "magnetisation_T": 0.13, "site_moments_μB": {"Fe": 3.48, "S1": 0.03, "S2": 0.03, "S3": 0.04, "S4": 0.04}}, "structure": {"cell": {"a": 12.661, "b": 18.922, "c": 6.113}, "sites": [["Ba", "8d", 0.002, 0.0785, 0.2431], ["Ba", "8d", 0.2482, 0.0785, 0.733], ["Fe", "4c", 0.375, 0.25, 0.9974], ["Ga", "4c", 0.0484, 0.25, 0.8634], ["Ga", "4c", 0.2025, 0.25, 0.3607], ["S", "4c", 0.0295, 0.25, 0.2408], ["S", "4c", 0.2208, 0.25, 0.7381], ["S", "8d", 0.0232, 0.6513, 0.2748], ["S", "8d", 0.2266, 0.6514, 0.7204], ["F", "8d", 0.1247, 0.501, 0.4902], ["F", "8d", 0.1255, 0.0019, 0.9902]], "relaxed_in": "r²SCAN", "starting_structure": "a measured one from the Crystallography Open Database"}, "ground_state": {"method": "r²SCAN", "program": "dft", "energy_above_hull_meV_per_atom": 0}, "notes_on_the_results": {"notes": ["The lowest orders that were compared lie within 1 meV per magnetic atom of each other, so in this method the crystal would order only below about 10 K, if at all, unless other pairs of spins couple more strongly.", "The magnetic order is undecided, since the lowest states are too close to rank with confidence. One of them has opposed spins and no net moment, and the values are for another.", "This is the lowest state found from 15 collinear starts. With the full k-points, and relaxed only where that promised a gain, the best other state, in which the share of Fe–Fe pairs that are opposed is none at 6.11 Å, none at 7.02 Å and all at 9.98 Å, lies within 0.1 meV per Fe of it.", "Without a U, the gap in r²SCAN of a compound with moments on an open d shell can be several times too narrow."]}}